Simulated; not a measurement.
{"series": "CH3CH(CH3)NCHCNCH(CH3)CH3* → CH3CH(CH3)NCHCNC(CH3)CH3* + H*, on the clean faces of conductors", "what_changes": "the face", "about": "These values are gathered from the members' own records, and the series may have further members that aren't given here. A pair of members is compared in the methods that have both. The methods disagree on it if two put it in opposite orders, each by more than any stated margin, and it's otherwise too close to tell if one is within that margin. Signs are counted likewise. A percentage is null where the mean size is within the margin. Agreement between methods doesn't show that they're right.", "quantities": [{"quantity": "the reaction's energy, in eV", "methods_and_checks": ["Plane-wave PAW DFT. rev-vdW-DF2 made the structures and vibrations, from starts that learned potentials proposed, and r²SCAN+rVV10, optB88-vdW and RPBE are single points on those structures. optB88-vdW is close kin to rev-vdW-DF2, so their agreement shows little, and RPBE has no dispersion, so it binds large fragments too weakly. A star marks what is adsorbed. Each fragment is alone in its cell on a clean face, where a film that grows is crowded and rough. Energies are electronic, with no zero-point energy unless they say so. Against 9 binding energies of H, O and small molecules on Ru, Rh and Ir, derived from measurements, the mean absolute error was 0.33 eV (29% of the mean size) in rev-vdW-DF2, 0.49 (43%) in r²SCAN+rVV10, 0.33 (29%) in optB88-vdW and 0.29 (25%) in RPBE. In rev-vdW-DF2, all of them were too strong. RPBE's error is mostly that of NH₃ and two alkanes, which it binds too weakly or not at all. In rev-vdW-DF2, 7 differences between them of over 0.2 eV (0.61 on average) were 25% off, and 100% had the right sign. So rev-vdW-DF2 missed our pass mark (0.2 eV and 25%, with differences under 50% off and 85% right in sign). Trends between faces are barely tested. No measured case had a halogen, a precursor or a large ligand, or was on Mo or a compound."], "members": [{"member": "CoSi₂(110)", "rev-vdW-DF2": 0.36, "r²SCAN+rVV10": 0.28, "optB88-vdW": 0.42, "RPBE": 0.67}, {"member": "NiSi₂(111)", "rev-vdW-DF2": 0.33, "r²SCAN+rVV10": 0.28, "optB88-vdW": 0.33, "RPBE": 0.43}], "agreement": {"margin": 0.05, "all methods but RPBE": {"on_each_member's_sign": {"agree": 2, "disagree": 0}, "on_each_pair's_order": {"agree": 0, "disagree": 0, "too_close_to_tell": 1}}, "all methods": {"on_each_member's_sign": {"agree": 2, "disagree": 0}, "on_each_pair's_order": {"agree": 0, "disagree": 0, "too_close_to_tell": 1}}, "r²SCAN+rVV10 against rev-vdW-DF2": {"on_each_member's_sign": {"agree": 2, "disagree": 0}, "on_each_pair's_order": {"agree": 0, "disagree": 0, "too_close_to_tell": 1}, "mean_difference": -0.065, "mean_absolute_difference_as_percent_of_the_mean_size": 18.8, "mean_absolute_difference_in_changes_between_members_as_percent_of_their_mean_size": null}, "optB88-vdW against rev-vdW-DF2": {"on_each_member's_sign": {"agree": 2, "disagree": 0}, "on_each_pair's_order": {"agree": 0, "disagree": 0, "too_close_to_tell": 1}, "mean_difference": 0.03, "mean_absolute_difference_as_percent_of_the_mean_size": 8.7, "mean_absolute_difference_in_changes_between_members_as_percent_of_their_mean_size": null}, "RPBE against rev-vdW-DF2": {"on_each_member's_sign": {"agree": 2, "disagree": 0}, "on_each_pair's_order": {"agree": 0, "disagree": 0, "too_close_to_tell": 1}, "mean_difference": 0.205, "mean_absolute_difference_as_percent_of_the_mean_size": 59.4, "mean_absolute_difference_in_changes_between_members_as_percent_of_their_mean_size": null}}}, {"quantity": "the barrier, as the rise from the reactants to the highest of them, the top and the products, in eV", "methods_and_checks": ["Plane-wave PAW DFT. rev-vdW-DF2 made the structures and vibrations, from starts that learned potentials proposed, and r²SCAN+rVV10, optB88-vdW and RPBE are single points on those structures. optB88-vdW is close kin to rev-vdW-DF2, so their agreement shows little, and RPBE has no dispersion, so it binds large fragments too weakly. A star marks what is adsorbed. Each fragment is alone in its cell on a clean face, where a film that grows is crowded and rough. Energies are electronic, with no zero-point energy unless they say so. Against 15 barriers of small molecules on Ru, Rh, Ir and NiAl, derived from measurements (three are those of functionals that match molecular beams, one of them RPBE), the mean absolute error was 0.41 eV (46% of the mean size) in rev-vdW-DF2, 0.50 (55%) in r²SCAN+rVV10, 0.35 (39%) in optB88-vdW and 0.16 (18%) in RPBE. On average rev-vdW-DF2 put the 7 from the gas 0.56 eV (77%) too low, the 5 splittings on the surface 0.29 eV (31%) too low and the 3 recombinations 0.28 eV (22%) too high. In rev-vdW-DF2, 29 differences between them of over 0.2 eV (0.87 on average) were 58% off, and 86% had the right sign. So rev-vdW-DF2 missed our pass mark (0.2 eV and 25%, with differences under 50% off and 85% right in sign). RPBE met it. Trends between faces are barely tested. No measured case had a halogen, a precursor or a large ligand, or was on Mo or a silicide."], "members": [{"member": "CoSi₂(110)", "rev-vdW-DF2": 1.05, "r²SCAN+rVV10": 1.07, "optB88-vdW": 1.14, "RPBE": 1.29}, {"member": "NiSi₂(111)", "rev-vdW-DF2": 0.66, "r²SCAN+rVV10": 0.67, "optB88-vdW": 0.69, "RPBE": 0.74}], "agreement": {"margin": 0.05, "all methods but RPBE": {"on_each_member's_sign": {"agree": 2, "disagree": 0}, "on_each_pair's_order": {"agree": 1, "disagree": 0}}, "all methods": {"on_each_member's_sign": {"agree": 2, "disagree": 0}, "on_each_pair's_order": {"agree": 1, "disagree": 0}}, "r²SCAN+rVV10 against rev-vdW-DF2": {"on_each_member's_sign": {"agree": 2, "disagree": 0}, "on_each_pair's_order": {"agree": 1, "disagree": 0}, "mean_difference": 0.015, "mean_absolute_difference_as_percent_of_the_mean_size": 1.8, "mean_absolute_difference_in_changes_between_members_as_percent_of_their_mean_size": 2.6}, "optB88-vdW against rev-vdW-DF2": {"on_each_member's_sign": {"agree": 2, "disagree": 0}, "on_each_pair's_order": {"agree": 1, "disagree": 0}, "mean_difference": 0.06, "mean_absolute_difference_as_percent_of_the_mean_size": 7.0, "mean_absolute_difference_in_changes_between_members_as_percent_of_their_mean_size": 15.4}, "RPBE against rev-vdW-DF2": {"on_each_member's_sign": {"agree": 2, "disagree": 0}, "on_each_pair's_order": {"agree": 1, "disagree": 0}, "mean_difference": 0.16, "mean_absolute_difference_as_percent_of_the_mean_size": 18.7, "mean_absolute_difference_in_changes_between_members_as_percent_of_their_mean_size": 41.0}}}]}